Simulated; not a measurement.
{"formula": "HfSi", "space_group": "Pnma", "property": "relaxed structure and ground state", "method": {"name": "r²SCAN+D3", "program": "dft", "in_general": "The crystal is relaxed with density functional theory in a plane-wave PAW code, using r²SCAN+D3, with spin. That is r²SCAN, a meta-GGA functional, with the D3(BJ) correction for dispersion forces. DFT starts from a learned potential's guess (PET-MAD or PET-OMat) where that lies near the starting structure, and from the starting structure too where the guess goes far. A few collinear magnetic orders are tried wherever a moment survives, and the relaxation keeps the starting symmetry unless such an order lowers it. All this is at 0 K, for perfectly ordered crystals, without zero-point energy, spin–orbit coupling or a Hubbard U. D3 adds an attraction between pairs of atoms, whose strength goes by their elements and their numbers of neighbours. It is used with Becke–Johnson damping and without its three-body term. D4 has one, but its pair terms differ too, since they depend on charges and have other fitted numbers. In the binding between layers, chains or molecules, that difference outweighed the triples in about half of 38 crystals that we compared. For some elements the pairs' strength can change abruptly with the number of neighbours, which put steps of up to 75 meV per atom in the energies of their measured crystals as we scaled the cells. Such steps turned up with Cr, Mn, Fe, Co, Ni, Ge, Mo, Tc, Ru, Pd, In, Sn, W, Re, Tl and Pb, though seldom with some of them."}, "structure": {"cell": {"a": 6.834, "b": 3.754, "c": 5.205}, "sites": [["Hf", "4c", 0.1754, 0.25, 0.1257], ["Si", "4c", 0.043, 0.25, 0.639]], "relaxed_in": "r²SCAN+D3", "starting_structure": "a measured one from the Crystallography Open Database", "before_relaxation": {"space_group": "Pnma", "cell": {"a": 6.889, "b": 3.772, "c": 5.223}, "sites": [["Hf", "4c", 0.178, 0.25, 0.124], ["Si", "4c", 0.04, 0.25, 0.63]]}}, "values": {"volume_Å3_per_atom": 16.69, "density_g_per_cm3": 10.28, "formation_energy_eV_per_atom": -0.905, "band_gap_eV": 0.0, "magnetic_order": "none"}, "measured": ["Measured at an unlisted temperature: a = 6.889 Å, b = 3.772 Å and c = 5.223 Å (Russian Metallurgy, page 128, 1969; COD 1538648). The relaxed volume is 1.6% smaller. In the measured cell, the relaxed fractional coordinates put every atom within 0.06 Å of its measured place."], "notes_on_the_results": {"notes": ["Relaxed HfSi: space group Pnma, 8 atoms in the primitive cell, 16.69 Å³ per atom, 10.28 g/cm³", "Neighbours: Hf has 7 Si (5 at 2.69, 1 at 2.82 and 1 at 2.87 Å) and 10 Hf at 3.31 to 3.75 Å. Si has 2 Si at 2.44 Å (100° apart) and 7 Hf (5 at 2.69, 1 at 2.82 and 1 at 2.87 Å).", "Formation energy: −0.905 eV per atom, from hcp Hf (space group P6_3/mmc) and Si (space group Fd-3m).", "Magnetism: no moments. No lower state came from starting with parallel spins.", "Band gap (r²SCAN+D3): none, as the valence and conduction bands overlap, by at least 0.62 eV. The density of states at the Fermi level, averaged over about 0.1 eV, is 0.19 per eV per atom."]}, "run_times": {"this_calculation": ["r²SCAN+D3 single point, 5 runs (8 atoms): from 14 s (240 k-points, light settings) to 25 s (630 k-points) on 4 vCPUs (Intel Xeon), summing to 98 s.", "r²SCAN+D3 relaxation, 2 runs (8 atoms): 7 s (280 k-points, 6 steps) and 13 s (630 k-points, 3 steps) on 16 vCPUs.", "r²SCAN+D3 single point with band energies, 2 runs (8 atoms, 360 k-points): 12 s (bands at 290 k-points) and 12 s (bands at 915 k-points) on 16 vCPUs (AMD EPYC).", "r²SCAN+D3 single point with band energies, 2 runs (8 atoms, 360 k-points): 13 s (bands at 15 k-points) and 15 s (bands at 59 k-points) on 4 vCPUs (Intel Xeon).", "s-dftd3, D3 dispersion energies at several volumes (8 atoms): 1 s on 4 vCPUs (Intel Xeon).", "Together these used 20 vCPU-minutes."]}}